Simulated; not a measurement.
{"material": "amorphous SiO₂/largely crystalline HfO₂ with an oxide layer of 50% Nb and 50% Sc", "family": "dipole layers between amorphous silica and largely crystalline hafnia", "design": {"dopant": "Sc", "codopant": "Nb", "share": 50}, "added_cations_1e14_per_cm2": {"Nb": 3.63, "Sc": 3.63}, "method": "Learned potentials made this structure. NEP89 quenched the two films, and PET-MAD relaxed them, and then, with every mass set to 25 u, melted the middle of the stack at 5000 K, held it at 3200 K for 4.5 ps, cooled it to 1400 K in 9 ps and then to 100 K, and relaxed it. r²SCAN at 500 eV (PAW, Γ point, dipole correction) then relaxed it for up to 12 steps, towards 0.12 eV/Å. Atoms tagged 0 stayed where the potentials put them, and those tagged 2 moved as one body. The undoped stacks' and crystalline oxides' values were calculated beforehand in the DFT code, with the same PAW files. A threshold shift is the vacuum step of a blank, which is the same stack with a layer of HfO₂, less this stack's.", "check_against_measurements": "This method missed its check: for six elements, differences between mean shifts were 0.32 V off, where 0.25 was allowed and predicting no change gives 0.44. That supports a large change's direction, and not its size. The other quantities are unchecked. No measured shift was compared for Nb. Measured with Sc alone, in other stacks: −0.05 V for a whole film of its oxide, with fixed charge taken out (Adachi et al., ECS Transactions 11(4), 157, 2007).", "limits": "There is no silicon channel, gate metal or fixed charge, and the layer was put at the interface by hand. The potentials have no explicit long-range electrostatics. PET-MAD's energies favour large dipoles more than r²SCAN's do, so it probably exaggerates differences between layers. The slab's free faces can set its gap. The melt's height is fixed by an assumed volume for each oxide, which the added thickness mostly repeats.", "note": "This is one small glass. Its step scatters from glass to glass by 0.6 to 1.2 V, depending on the layer, so only the mean of many is a prediction. A state's shares are as the DFT code divides it among the atoms, and another division would give other shares.", "zero_of_the_shifts": "The blank only adds HfO₂ to HfO₂, which should shift nothing, yet its vacuum step lies 0.26 ± 0.05 V from that of the stack with no layer, for an unknown cause. So the zero of these shifts is unsure by about that much, and those from the blank were mostly more negative than the measured ones. This layer's mean shift is negative from the blank and positive from the stack with no layer, so the calculation doesn't show which way it moves a threshold.", "threshold_shift_of_all_cells_V": {"mean": -0.1, "standard_error": 0.065, "cells": 128, "mean_from_the_stack_with_no_layer": 0.164}, "r2SCAN": {"vacuum_step_hafnia_less_silica_eV": -1.028, "slab_gap_eV": 3.43, "highest_filled_state_shares": {"O": 0.94, "Si": 0.0, "Hf": 0.04, "Sc": 0.02, "Nb": 0.0}, "lowest_empty_state_shares": {"O": 0.31, "Si": 0.02, "Hf": 0.01, "Sc": 0.01, "Nb": 0.65}, "threshold_shift_V": 0.574, "largest_force_left_eV_per_angstrom": 0.057, "dopants": {"Nb": {"effective_coordination_number": 4.52, "oxygen_bond_angstrom": 1.911, "share_of_its_oxygens_on_Si": 0.24, "share_of_its_oxygens_on_Hf": 0.59}, "Sc": {"effective_coordination_number": 4.68, "oxygen_bond_angstrom": 2.054, "share_of_its_oxygens_on_Si": 0.37, "share_of_its_oxygens_on_Hf": 0.58}}, "Si_O_Si_bridges": 43, "oxygens_on_one_Si": 10, "O_O_bonds": 0}, "structure_from_the_learned_potentials": {"cell_angstrom": [10.5, 10.5, 29.0], "elements": "O O Si Si Si O O O Si O O Si O O Si O Si O Si Si O O O O O Si O Si O O O O Si O Si Si O O Si O O O O Si O O O O O O Si O O Si O O O O O O Si O Si O Si Si O O O Si Si O O O O O O O Hf O O Hf O Hf O Hf Hf O Hf O Hf Hf O O Hf O O O Hf O O O O O O Hf O O Hf O O Hf O O Hf O Hf O Hf O Hf Hf Hf O Hf O Hf O O O Hf O O O O O O O O O Hf O O Hf Sc Nb Sc O O O O O O O O O O O Sc O O Nb O O Nb Nb Sc O", "tags": "111000111001100110111010000111100000001000100111101011110011111010111000221111211121221112211211222122211221112111112111122122111212121122111112111111111111111111111111", "positions_angstrom": [[6.454, 10.081, 10.709], [9.085, 10.483, 10.917], [1.064, 6.398, 11.008], [5.177, 0.056, 6.786], [10.236, 8.836, 7.172], [8.065, 0.122, 8.485], [1.419, 2.883, 10.034], [5.566, 4.032, 10.382], [5.423, 2.716, 11.242], [1.141, 4.42, 7.565], [4.697, 5.555, 5.605], [1.081, 3.423, 11.536], [8.51, 2.197, 13.949], [2.021, 5.082, 5.201], [1.091, 3.98, 5.999], [2.074, 7.49, 11.59], [7.756, 9.809, 11.577], [6.965, 6.523, 6.749], [9.416, 0.006, 9.345], [4.809, 5.053, 9.379], [1.176, 6.332, 9.38], [5.476, 10.496, 8.349], [8.183, 6.744, 9.231], [4.266, 1.364, 6.387], [8.49, 2.088, 6.756], [3.159, 6.142, 5.731], [2.283, 10.496, 5.415], [5.124, 0.009, 9.916], [1.546, 4.957, 11.647], [10.064, 3.328, 12.115], [4.85, 6.524, 10.016], [9.384, 10.019, 6.376], [2.674, 8.983, 5.929], [4.204, 9.258, 6.506], [2.622, 1.268, 6.399], [8.585, 3.684, 6.412], [8.774, 4.814, 7.593], [2.877, 6.382, 7.318], [1.365, 1.394, 9.363], [6.706, 0.15, 6.18], [2.934, 7.616, 5.047], [1.292, 8.655, 6.761], [10.305, 1.289, 8.977], [8.154, 0.487, 6.907], [1.854, 2.555, 5.821], [8.022, 8.241, 11.505], [3.237, 4.655, 9.178], [7.51, 10.445, 13.058], [4.469, 3.068, 12.517], [9.471, 7.399, 6.979], [4.319, 2.084, 13.806], [7.084, 4.106, 5.822], [7.475, 5.824, 11.718], [9.51, 3.449, 13.663], [4.748, 1.534, 10.369], [7.65, 7.125, 14.106], [10.009, 3.853, 5.566], [5.543, 4.683, 7.969], [5.851, 5.228, 13.829], [9.977, 6.583, 11.264], [8.426, 6.824, 10.844], [3.663, 0.674, 13.352], [7.311, 5.671, 13.33], [2.164, 1.002, 7.959], [7.202, 1.527, 13.327], [2.068, 5.464, 8.382], [6.837, 2.226, 11.893], [3.973, 9.502, 10.365], [2.114, 9.419, 14.142], [8.352, 6.4, 7.611], [6.032, 5.204, 6.495], [10.206, 9.215, 8.752], [9.425, 3.222, 22.308], [1.92, 10.083, 21.689], [1.972, 1.592, 20.161], [7.62, 8.92, 20.425], [9.787, 8.945, 15.674], [1.96, 8.479, 16.514], [3.362, 8.483, 22.138], [9.884, 1.62, 20.191], [7.762, 4.473, 20.308], [3.626, 8.415, 18.225], [10.004, 8.567, 23.953], [5.991, 3.675, 20.943], [1.95, 1.488, 23.614], [3.131, 1.446, 21.951], [1.247, 2.885, 16.307], [4.944, 6.661, 18.451], [8.837, 5.077, 18.536], [4.179, 3.265, 22.104], [8.737, 1.304, 22.104], [0.654, 10.421, 20.002], [2.451, 10.012, 18.758], [6.861, 4.639, 22.849], [5.967, 10.361, 20.966], [0.047, 8.404, 19.77], [9.816, 6.917, 22.067], [7.263, 7.63, 23.879], [5.987, 6.503, 22.928], [0.251, 3.542, 14.697], [9.93, 10.058, 21.813], [1.555, 3.439, 21.815], [2.031, 8.534, 23.768], [6.894, 1.843, 21.278], [10.212, 1.442, 16.222], [0.676, 6.809, 23.528], [1.774, 6.698, 21.829], [2.172, 1.074, 16.568], [6.188, 7.262, 19.947], [5.104, 5.637, 21.051], [1.943, 4.914, 23.837], [3.353, 1.284, 18.47], [10.442, 3.357, 17.985], [1.606, 0.41, 10.693], [8.948, 1.587, 17.788], [5.364, 9.165, 19.128], [8.77, 5.126, 22.069], [7.964, 6.869, 18.978], [1.032, 3.386, 19.769], [7.642, 0.171, 18.704], [1.194, 6.745, 19.808], [3.074, 5.059, 22.129], [0.562, 3.271, 23.509], [4.959, 4.497, 16.578], [8.433, 8.426, 22.474], [9.946, 1.306, 23.796], [0.755, 10.224, 15.678], [10.304, 5.074, 20.171], [8.319, 5.84, 16.64], [7.43, 10.22, 22.472], [3.827, 4.941, 18.213], [9.966, 5.097, 23.849], [10.139, 10.32, 18.211], [5.447, 8.274, 21.691], [7.472, 6.739, 21.543], [3.006, 7.976, 20.214], [3.992, 6.65, 23.189], [4.358, 10.407, 22.376], [7.41, 1.327, 16.501], [4.573, 8.253, 13.248], [8.698, 8.862, 18.732], [4.501, 1.145, 20.198], [2.178, 4.85, 16.438], [0.738, 10.156, 23.402], [3.998, 7.794, 11.244], [1.333, 6.583, 16.416], [4.19, 4.878, 14.807], [7.866, 3.375, 17.97], [0.086, 6.346, 17.921], [3.16, 6.682, 15.057], [10.457, 6.565, 15.223], [8.534, 4.73, 13.816], [2.502, 6.683, 18.173], [0.437, 0.54, 13.728], [2.51, 3.132, 18.211], [4.614, 9.04, 16.347], [5.188, 3.675, 19.057], [1.919, 2.382, 12.488], [6.347, 10.254, 17.158], [5.002, 1.266, 17.411], [2.492, 4.927, 20.019], [1.866, 0.512, 12.602], [3.484, 2.958, 14.874], [5.865, 1.737, 14.29], [3.629, 8.485, 14.759], [8.624, 7.368, 15.669], [6.144, 2.899, 17.108], [7.645, 8.559, 16.952]]}, "structure_after_r2SCAN": {"cell_angstrom": [10.5, 10.5, 29.0], "elements": "O O Si Si Si O O O Si O O Si O O Si O Si O Si Si O O O O O Si O Si O O O O Si O Si Si O O Si O O O O Si O O O O O O Si O O Si O O O O O O Si O Si O Si Si O O O Si Si O O O O O O O Hf O O Hf O Hf O Hf Hf O Hf O Hf Hf O O Hf O O O Hf O O O O O O Hf O O Hf O O Hf O O Hf O Hf O Hf O Hf Hf Hf O Hf O Hf O O O Hf O O O O O O O O O Hf O O Hf Sc Nb Sc O O O O O O O O O O O Sc O O Nb O O Nb Nb Sc O", "tags": "111000111001100110111010000111100000001000100111101011110011111010111000221111211121221112211211222122211221112111112111122122111212121122111112111111111111111111111111", "positions_angstrom": [[6.406, 9.966, 10.695], [9.043, 10.462, 10.89], [1.145, 6.299, 11.038], [5.177, 0.056, 6.786], [10.236, 8.836, 7.172], [8.065, 0.122, 8.485], [1.516, 2.83, 9.956], [5.53, 4.094, 10.454], [5.494, 2.742, 11.263], [1.141, 4.42, 7.565], [4.697, 5.555, 5.605], [1.221, 3.26, 11.493], [8.619, 2.099, 13.902], [2.021, 5.082, 5.201], [1.091, 3.98, 5.999], [2.222, 7.357, 11.574], [7.744, 9.722, 11.527], [6.965, 6.523, 6.749], [9.417, 0.01, 9.334], [4.823, 5.067, 9.364], [1.178, 6.292, 9.404], [5.476, 10.496, 8.349], [8.261, 6.772, 9.201], [4.266, 1.364, 6.387], [8.49, 2.088, 6.756], [3.159, 6.142, 5.731], [2.283, 10.496, 5.415], [5.119, 0.036, 9.916], [1.582, 4.829, 11.655], [10.197, 3.066, 12.007], [4.946, 6.577, 9.87], [9.384, 10.019, 6.376], [2.674, 8.983, 5.929], [4.204, 9.258, 6.506], [2.622, 1.268, 6.399], [8.585, 3.684, 6.412], [8.774, 4.814, 7.593], [2.877, 6.382, 7.318], [1.333, 1.365, 9.304], [6.706, 0.15, 6.18], [2.934, 7.616, 5.047], [1.292, 8.655, 6.761], [10.266, 1.317, 8.944], [8.154, 0.487, 6.907], [1.854, 2.555, 5.821], [8.048, 8.168, 11.464], [3.248, 4.69, 9.199], [7.518, 10.358, 13.008], [4.57, 3.002, 12.61], [9.471, 7.399, 6.979], [4.439, 1.782, 13.717], [7.084, 4.106, 5.822], [7.631, 5.668, 11.526], [9.69, 3.275, 13.55], [4.839, 1.582, 10.356], [7.816, 6.923, 13.894], [10.009, 3.853, 5.566], [5.543, 4.683, 7.969], [6.054, 4.991, 13.592], [10.075, 6.596, 11.305], [8.542, 6.789, 10.794], [3.986, 0.428, 13.034], [7.486, 5.483, 13.124], [2.164, 1.002, 7.959], [7.315, 1.442, 13.28], [2.068, 5.464, 8.382], [6.904, 2.21, 11.889], [3.885, 9.626, 10.398], [2.496, 9.175, 13.901], [8.352, 6.4, 7.611], [6.032, 5.204, 6.495], [10.206, 9.215, 8.752], [9.9, 2.702, 21.903], [2.394, 9.563, 21.284], [2.429, 1.104, 19.763], [8.092, 8.391, 20.03], [10.168, 8.452, 15.372], [2.36, 8.045, 16.184], [3.836, 7.963, 21.733], [10.343, 1.095, 19.778], [8.222, 3.926, 19.884], [4.075, 7.913, 17.884], [10.478, 8.046, 23.548], [6.444, 3.135, 20.519], [2.424, 0.968, 23.209], [3.605, 0.926, 21.546], [1.648, 2.468, 15.957], [5.401, 6.158, 18.052], [9.271, 4.535, 18.125], [4.654, 2.745, 21.699], [9.211, 0.784, 21.699], [1.135, 9.916, 19.585], [2.944, 9.521, 18.415], [7.335, 4.119, 22.444], [6.441, 9.85, 20.568], [0.533, 7.915, 19.38], [10.29, 6.396, 21.662], [7.737, 7.11, 23.474], [6.462, 5.983, 22.523], [0.447, 3.301, 14.544], [10.405, 9.538, 21.408], [2.029, 2.918, 21.41], [2.505, 8.014, 23.363], [7.369, 1.322, 20.87], [10.593, 1.044, 15.855], [1.151, 6.289, 23.123], [2.248, 6.178, 21.424], [2.514, 0.582, 16.32], [6.663, 6.74, 19.548], [5.581, 5.115, 20.645], [2.417, 4.394, 23.432], [3.778, 0.824, 18.074], [10.822, 2.919, 17.661], [1.524, 0.286, 10.536], [9.338, 1.104, 17.416], [5.847, 8.655, 18.746], [9.244, 4.606, 21.664], [8.451, 6.349, 18.621], [1.472, 2.896, 19.39], [8.13, -0.348, 18.351], [1.637, 6.23, 19.422], [3.548, 4.539, 21.724], [1.036, 2.751, 23.104], [5.278, 3.964, 16.145], [8.907, 7.906, 22.069], [10.42, 0.786, 23.391], [1.086, 9.789, 15.455], [10.76, 4.583, 19.799], [8.727, 5.348, 16.282], [7.904, 9.7, 22.067], [4.281, 4.454, 17.83], [10.441, 4.577, 23.444], [10.638, 9.82, 17.754], [5.921, 7.754, 21.286], [7.947, 6.218, 21.143], [3.48, 7.456, 19.831], [4.466, 6.13, 22.784], [4.832, 9.887, 21.971], [7.828, 0.731, 16.113], [4.907, 8.03, 12.967], [9.18, 8.332, 18.354], [4.968, 0.65, 19.812], [2.548, 4.447, 16.04], [1.212, 9.636, 22.997], [4.088, 7.805, 11.088], [1.713, 6.163, 16.031], [4.38, 4.467, 14.448], [8.244, 2.867, 17.492], [0.49, 5.901, 17.541], [3.462, 6.303, 14.649], [10.859, 6.142, 14.816], [8.769, 4.611, 13.614], [2.934, 6.202, 17.781], [0.702, 0.156, 13.459], [2.913, 2.679, 17.808], [5.014, 8.585, 16.028], [5.605, 3.168, 18.652], [2.109, 2.16, 12.334], [6.773, 9.709, 16.846], [5.434, 0.758, 17.037], [2.946, 4.435, 19.623], [2.108, 0.25, 12.351], [3.479, 2.495, 14.77], [6.001, 1.664, 14.299], [3.95, 8.128, 14.486], [9.015, 6.883, 15.318], [6.541, 2.364, 16.574], [8.063, 8.026, 16.647]]}, "run_times": ["melt and quench of 2 cells with the learned potential PET-MAD, 64 runs (168 atoms): 2,104 to 5,550 s each on 4 vCPUs (AMD EPYC, Intel Xeon).", "r²SCAN relaxation, 128 runs (168 atoms): 101 to 1,248 s each on 16 vCPUs (AMD EPYC, Intel Xeon).", "HSE06 single point, 4 runs (168 atoms): 422 to 907 s each on 16 vCPUs (AMD EPYC, Intel Xeon)."]}